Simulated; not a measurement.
{"material": "amorphous Al₅₈Hf₃₀La₁₂ oxide", "family": "amorphous high-κ oxides", "design": {"base": "Al", "second": "Hf", "second_percent": 30, "third": "La", "third_percent": 12, "fourth": null, "fourth_percent": 0, "nitrogen": 0}, "nominal_atomic_percent": {"Al": 21.89, "Hf": 11.32, "La": 4.53, "O": 62.26}, "method": "The learned potential PET-MAD-S 1.6 cooled 6 melts of about 98 atoms (starting temperature 3600 to 4400 K) at 80 to 97 K/ps, with its pressure corrected to DFT's, to 45% of their starting temperature, and then to 300 K in a few ps. r²SCAN+rVV10 then relaxed each glass's atoms and volume at 0 K. Springs kept the hot anions from pairing. So fast a quench leaves more disorder than a real glass has, and the composition may really crystallise or unmix. VASP then calculated the cells in r²SCAN+rVV10 at one k-point, without spin. A cell counts as relaxed if no force is over 0.15 eV/Å. A learned potential proposes how the ions follow a strain or a field, and directions in which it slides are pinned. That can leave one cell's modulus a fifth too high. The moduli are Voigt's averages, an upper bound. Neighbours are counted within 1.32 times the cation's usual distance to its three nearest anions, and their means are over the cations. The mean bond length averages each kind of bond's median. The formation energy is from the elements' crystals and molecules, whose runs had their own cutoff and k-meshes, with no correction. The electrons' responses are plain r²SCAN's. The spectrum is of independent electrons on a finer mesh, with the empty bands raised by HSE06's shift. Tauc's line is fitted where α is 30,000 to 200,000 per cm, and no gap is given where it ends well below the cells' lowest transitions. The index is at 633 nm, from ε∞ in a finite field, with that spectrum's dispersion.", "check_against_measurements": {"summary": "Against measurements on dense films and bulk glasses of oxides and oxynitrides, this method's mean error, and its root-mean-square error in a change, were: density 1% low and 5% (45 cases); Young's modulus 18% low and 21% (29 cases); index 1% high and 3% (34 cases); dielectric constant κ 3% low and 37% (76 cases); Tauc gap 13% low and 23% (31 cases, and 1 with no value). Over amorphous materials of all sorts, they were 1% high and 2% for 50 bond lengths, and 1% high and 13% for 53 coordination numbers. No formation energy or thermal conductivity was compared.", "properties": {"density": {"bar": "met", "least_change_taken_as_resolved": "12%"}, "Young's modulus": {"bar": "missed, with an error in a change of 21% (23% among films), against a bar of 11% and 64% for predicting no change", "least_change_taken_as_resolved": "26%"}, "refractive index": {"bar": "missed, with an error in a change of 4.1% among films, against a bar of 3.5% and 19% for predicting no change", "least_change_taken_as_resolved": "7%"}, "dielectric constant κ": {"bar": "missed, with an error in a change of 37% (45% among films), against a bar of 15% and 90% for predicting no change", "least_change_taken_as_resolved": "57%"}, "Tauc gap": {"bar": "missed, with an error in a change of 23%, against a bar of 9% and 39% for predicting no change", "least_change_taken_as_resolved": "26%"}, "mean bond length": {"bar": "missed, with an error in a change of 2.7% among films, against a bar of 2% and 22% for predicting no change", "least_change_taken_as_resolved": "4%"}, "mean coordination number": {"bar": "missed, with an error in a change of 13% (15% among films), against a bar of 10% and 69% for predicting no change", "least_change_taken_as_resolved": "17%"}}}, "density_g_per_cm3": {"mean": 5.831, "standard_error": 0.079, "cells": 6}, "youngs_modulus_gpa": {"mean": 140.341, "standard_error": 6.568, "cells": 6}, "refractive_index": {"mean": 1.876, "standard_error": 0.007, "cells": 4}, "static_dielectric_constant": {"mean": 13.711, "standard_error": 0.896, "cells": 4}, "tauc_gap_ev": {"mean": 5.826, "standard_error": 0.075, "cells": 4}, "mean_coordination": {"mean": 5.457, "standard_error": 0.069, "cells": 6}, "mean_bond_length_angstrom": {"mean": 2.038, "standard_error": 0.006, "cells": 6}, "formation_energy_ev_per_atom": {"mean": -3.458, "standard_error": 0.007, "cells": 6}, "reuss_lower_bound_on_youngs_modulus_gpa": 129.554, "neighbours": {"Al": {"O": {"number": 4.488, "median_distance_angstrom": 1.796}}, "Hf": {"O": {"number": 6.388, "median_distance_angstrom": 2.117}}, "La": {"O": {"number": 7.778, "median_distance_angstrom": 2.541}}, "O": {"Al": {"number": 1.573, "median_distance_angstrom": 1.796}, "Hf": {"number": 1.163, "median_distance_angstrom": 2.117}, "La": {"number": 0.571, "median_distance_angstrom": 2.541}}}, "spectrum": {"note": "Near and below the gap it includes the defect states that so fast a quench leaves.", "photon_energy_ev": [4.8, 5.3, 5.8, 6.3, 6.8, 7.3, 7.8, 8.3, 8.8], "epsilon_2": [0.0, 0.001, 0.028, 0.225, 0.818, 1.765, 2.613, 3.148, 3.557]}, "notes_on_the_results": {"remarks": ["HSE06's highest filled and lowest empty levels at Γ, which may be a defect's, lie 5.56, 5.47, 5.62, 5.03 eV apart in the cells. It puts the six levels on each side of the gap 1.24 eV further apart, on average, than r²SCAN does.", "Tauc's line is fitted to the cells' mean r²SCAN spectrum of independent electrons, raised by that much, where α is 30,000 to 200,000 cm⁻¹. α first reaches 10,000 cm⁻¹ at 6.05 eV and 100,000 cm⁻¹ at 6.75 eV.", "The cells' own indices are 1.863, 1.878, 1.894, 1.869, and those cells' mean density is 5.873 g/cm³."]}, "run_times": ["melt and quench on the learned potential PET-MAD-S 1.6 (with VASP's single points, to correct its pressure), 6 runs (98 to 101 atoms): 4,028 to 6,135 s each on 4 vCPUs (AMD EPYC, Intel Xeon).", "r²SCAN+rVV10 relaxation in VASP, 6 runs (98 to 101 atoms): 238 to 4,063 s each on 16 vCPUs (AMD EPYC, Intel Xeon).", "r²SCAN response to a field in VASP, 4 runs (98 to 101 atoms): 736 to 1,360 s each on 16 vCPUs (AMD EPYC, Intel Xeon).", "r²SCAN+rVV10 force constants in VASP, 4 runs (98 to 101 atoms): 296 to 514 s each on 16 vCPUs (AMD EPYC).", "r²SCAN+rVV10 elastic constants in VASP, 6 runs (98 to 101 atoms): 631 to 1,398 s each on 16 vCPUs (AMD EPYC, Intel Xeon).", "HSE06 levels in VASP, 4 runs (98 to 101 atoms): 200 to 314 s each on 16 vCPUs (AMD EPYC, Intel Xeon).", "r²SCAN optical spectrum in VASP, 4 runs (98 to 101 atoms): 405 to 1,732 s each on 16 vCPUs (AMD EPYC, Intel Xeon)."]}